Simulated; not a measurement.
{"formula": "LiCaSb", "space_group": "Pnma", "property": "Seebeck coefficient against doping and temperature", "of": {"carriers": "holes"}, "method": {"name": "Boltzmann equation at a constant relaxation time, on HSE06's bands with spin–orbit coupling, as our own script fitted them to its levels and r²SCAN's", "program": "The DFT code and BoltzTraP2 26.3.1", "known_error": "In our tests on 16 doped crystals with gaps under 1 eV in r²SCAN, it missed 66 measured coefficients by 20 μV/K in the median, and nine in ten by under 70. Our checks add no k-points between the lines that a note describes, so a value can occasionally be off by several times what they show, above all where many bands cross near an edge, as in a supercell."}, "notes": ["Each mass is that of one parabolic band with as many holes and the same conductivity or Seebeck coefficient.", "The values without an axis are for grains of all orientations side by side.", "While one sign of carrier conducts, the coefficient depends on how the relaxation time changes with energy, and not on its length. The second set of values has scattering in proportion to the density of states, which in doped crystals missed measurements by more, nearly always falling short, and sometimes had the wrong sign.", "Doping only moves the Fermi level in the static crystal's bands, which is crude at 10²¹ per cm³. Phonon drag and polarons are left out, and whether the crystal can be so doped or so heated isn't calculated.", "The remaining notes are on the crystal's structure and ground state.", "With spin–orbit coupling a gap in r²SCAN is usually too narrow, so it needn't be nearer the real one than the gap without."], "caution": "The crystal's structure or ground state is in some doubt; see the notes after the results.", "values": {"net_doping_per_cm3": [1e+18, 1e+19, 1e+20, 1e+21], "seebeck_coefficient_microvolt_per_K": {"300 K": [328, 152, 64, null], "600 K": [443, 254, 117, null], "900 K": [510, 325, 161, null]}, "seebeck_coefficient_with_scattering_by_density_of_states_microvolt_per_K": {"300 K": [269, null, 21, null], "600 K": [362, 173, 47, null], "900 K": [424, 233, 79, null]}, "seebeck_coefficient_by_axis_microvolt_per_K": {"a": {"300 K": [324, 145, 48, null], "600 K": [424, 235, 97, null], "900 K": [491, 301, 141, null]}, "b": {"300 K": [336, 164, 78, null], "600 K": [468, 281, 135, null], "900 K": [530, 352, 180, null]}, "c": {"300 K": [333, 159, 74, null], "600 K": [460, 272, 129, null], "900 K": [527, 343, 173, null]}}, "conductivity_over_relaxation_time_1e18_per_ohm_m_s": {"300 K": [0.1, 0.96, 7.1, null], "600 K": [0.086, 0.83, 6.9, null], "900 K": [0.076, 0.74, 6.5, null]}, "conductivity_over_relaxation_time_by_axis_1e18_per_ohm_m_s": {"a": {"300 K": [0.18, 1.7, 9.5, null], "600 K": [0.14, 1.3, 9.0, null], "900 K": [0.11, 1.1, 8.2, null]}, "b": {"300 K": [0.057, 0.54, 5.5, null], "600 K": [0.054, 0.54, 5.5, null], "900 K": [0.054, 0.53, 5.3, null]}, "c": {"300 K": [0.073, 0.68, 6.3, null], "600 K": [0.066, 0.65, 6.2, null], "900 K": [0.063, 0.62, 5.9, null]}}, "undoped_seebeck_coefficient_microvolt_per_K": {"600 K": 157, "900 K": 84}, "undoped_seebeck_coefficient_with_scattering_by_density_of_states_microvolt_per_K": {"600 K": 790, "900 K": 520}, "undoped_seebeck_coefficient_by_axis_microvolt_per_K": {"a": {"600 K": 658, "900 K": 423}, "b": {"600 K": -332, "900 K": -216}, "c": {"600 K": null, "900 K": null}}, "undoped_conductivity_over_relaxation_time_1e18_per_ohm_m_s": {"600 K": 0.00018, "900 K": 0.01}, "undoped_conductivity_over_relaxation_time_by_axis_1e18_per_ohm_m_s": {"a": {"600 K": 0.00021, "900 K": 0.011}, "b": {"600 K": 0.00018, "900 K": 0.011}, "c": {"600 K": 0.00015, "900 K": 0.0092}}, "undoped_carriers_of_each_sign_per_cm3": {"600 K": 1300000000000000.0, "900 K": 8.3e+16}, "fermi_level_below_the_valence_band_top_eV": {"300 K": [-0.03, 0.05, 0.21, null], "600 K": [-0.13, 0.0, 0.19, null], "900 K": [-0.26, -0.07, 0.15, null]}, "conductivity_mass_in_electron_masses": {"300 K": [0.27, 0.29, 0.4, null], "600 K": [0.33, 0.34, 0.41, null], "900 K": [0.38, 0.38, 0.43, null]}, "seebeck_mass_in_electron_masses": {"300 K": [0.27, 0.29, 0.47, null], "600 K": [0.34, 0.35, 0.47, null], "900 K": [0.4, 0.41, 0.49, null]}, "highest_power_factor_over_relaxation_time_1e10_W_per_m_K2_s": {"300 K": 2.9, "600 K": 9.6, "900 K": 18}, "doping_at_that_power_factor_per_cm3": {"300 K": 1e+20, "600 K": 1e+20, "900 K": 2e+20}, "seebeck_coefficient_at_that_power_factor_microvolt_per_K": {"300 K": 58, "600 K": 100, "900 K": 121}, "with_a_coefficient_of_at_least_100_microvolt_per_K": {"highest_power_factor_over_relaxation_time_1e10_W_per_m_K2_s": {"300 K": null}, "doping_at_that_power_factor_per_cm3": {"300 K": null}, "seebeck_coefficient_at_that_power_factor_microvolt_per_K": {"300 K": null}}, "gap_of_these_bands_eV": 1.06}, "structure": {"cell": {"a": 7.657, "b": 4.626, "c": 8.321}, "sites": [["Li", "4c", 0.1507, 0.25, 0.0721], ["Ca", "4c", 0.0106, 0.25, 0.7023], ["Sb", "4c", 0.2685, 0.25, 0.4002]], "relaxed_in": "r²SCAN", "starting_structure": "a calculated one from the Materials Project"}, "ground_state": {"method": "r²SCAN", "program": "dft", "energy_above_hull_meV_per_atom": 0, "magnetic_order": "none"}, "notes_on_the_results": {"notes": ["The bands are r²SCAN's, corrected by a fit to HSE06's own levels at 38 k-points. Near the edges the fit misses a point that is left out of it by about 4 meV, on average.", "The bands have a gap of 1.06 eV, against a gap of 0.87 eV in r²SCAN with spin–orbit coupling.", "Within 0.3 eV of their top, the valence bands have maxima at Γ (one valley) and at Γ (one valley, 0.15 eV lower).", "The sums count the calculated bands' states within 1.2 eV of the band edges, with BoltzTraP2's limit on the Fermi function's argument (fd._FD_XMAX) set to 60. For the second set, our script finds the mean squared velocity at each energy in bins of 0.005 meV, on up to eight randomly shifted k-meshes.", "BoltzTraP2 interpolated the bands from 836 k-points that symmetry leaves distinct, and misses further points near the edges by about 2 meV. The crystal's lattice planes lie up to 8.3 Å apart, so each k-point near a band edge was put on a line of 12 across the zone, at right angles to those planes. As a check, the sums were repeated with lines of half as many, and with a Fourier series that is smoother from one line to the next, each time with other random shifts. That changes the given tables of Seebeck coefficients and conductivities by 5% or less, with a coefficient's size taken as at least 86 μV/K and at most 500. Any that it changes by over 5%, or doesn't give, is null, as is an axis's coefficient wherever its conductivity is. So is any mass or power factor that rests on one, or itself changes by over 10%, or whose best doping isn't settled.", "The undoped values hang on the gap, and the coefficient above all on the assumption that electrons and holes have the same relaxation time. At 600 and 900 K they hold only for a perfect crystal, since a real one's defects can outnumber so few carriers. At 300 K so few carriers cross the gap that they aren't given.", "A Seebeck coefficient is also null where the Fermi level would lie over 0.5 eV beyond the gap, which wasn't calculated.", "The highest power factor is sought among the dopings of 10¹⁷ to 10²¹ per cm³ that give the coefficient the carriers' own sign, and leave the Fermi level within 0.5 eV of the gap. At 300 K its coefficient is under 100 μV/K in size, so the carriers' own conduction of heat would leave a poor thermoelectric.", "The remaining notes are on the crystal's structure and ground state.", "Without spin–orbit coupling, a narrow gap in r²SCAN of a compound of Sb, Te, Hg or Tl can be too wide as well as too narrow."]}, "run_times": {"this_property": ["r²SCAN+SOC single point with band energies, 8 runs (12 atoms, 45 k-points): from 8 s (bands at 3 k-points) to 48 s (bands at 111 k-points) on 16 vCPUs (AMD EPYC), summing to 3.1 min.", "Gaussian-process model of a hybrid's correction to the bands, 3 runs: 1 to 2 s each on 4 vCPUs (AMD EPYC), summing to 4 s.", "HSE06+SOC single point with band energies, 2 runs (12 atoms, 18 k-points, light settings): 52 s (bands at 12 k-points) and 1.7 min (bands at 18 k-points) on 16 vCPUs (AMD EPYC).", "r²SCAN+SOC single point with band energies, 5 runs (12 atoms, 45 k-points, bands at 103 k-points): 66 to 91 s each on 16 vCPUs (Intel Xeon), summing to 6.8 min.", "BoltzTraP2, band interpolation and Boltzmann transport, 3 runs (12 atoms, 8 bands): from 15 s to 18 s (both of those: 836 irreducible k-points) on 4 vCPUs (AMD EPYC), summing to 49 s.", "BoltzTraP2, band interpolation and search for valleys (12 atoms, 8 bands, 327 irreducible k-points): 8 s on 4 vCPUs (AMD EPYC).", "Together these used 3.4 vCPU-hours."]}}